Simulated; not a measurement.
{"formula": "Ba2MgAl2Sb4", "space_group": "C2/m", "property": "relaxed structure and formation energy", "method": {"name": "r²SCAN+rVV10", "program": "dft"}, "notes": ["A learned potential took the relaxation's first steps, and DFT finished it. No distortion of lower symmetry was looked for, except any that an order of spins or orbitals brings, so the crystal may be unstable against one.", "The values with spin–orbit coupling rest on a further run, with no atom moved. All the others leave it out.", "The hull is built from a list of measured and predicted phases of these elements, in the same method. Most of those were relaxed by a learned potential and then loosely by DFT, which in a few left the potential's cell as it was.", "A label such as Sb1 counts that element's sites, in the structure's order.", "The formation energy is relative to bcc Ba, hcp Mg, fcc Al and rhombohedral Sb.", "Our list of phases has no other structure of this formula, so none was compared."], "caution": "Some of these results are doubtful; see the notes after them.", "values": {"formation_energy_eV_per_atom": -0.732, "energy_above_hull_meV_per_atom": 61, "cohesive_energy_eV_per_atom": 3.5, "band_gap_eV": 0.1, "gap_is_direct": false, "least_direct_gap_eV": 0.43, "density_g_per_cm3": 5.04, "volume_Å3_per_atom": 30.73, "magnetic_order": "none", "formation_energy_with_spin_orbit_eV_per_atom": -0.732, "band_gap_with_spin_orbit_eV": 0.11, "least_direct_gap_with_spin_orbit_eV": 0.38, "dimensions_of_bonding": 3, "is_polar": false, "nearest_neighbours_Å": {"Al–Sb": 2.61, "Mg–Sb": 2.97, "Ba–Sb": 3.53}, "neighbours": {"Ba": "7 Sb at 3.53 to 3.62 Å, 1 Ba at 3.92 Å and 2 Al at 3.95 Å", "Mg": "6 Sb (4 at 2.97 and 2 at 3.37 Å)", "Al": "4 Sb (1 at 2.61, 2 at 2.72 and 1 at 2.81 Å), 2 Al at 3.40 Å, 2 Mg at 3.61 Å and 2 Ba at 3.95 Å", "Sb1": "3 Al (2 at 2.72 and 1 at 2.81 Å), 1 Mg at 3.37 Å and 3 Ba (2 at 3.60 and 1 at 3.62 Å)", "Sb2": "1 Al at 2.61 Å, 2 Mg at 2.97 Å and 4 Ba (2 at 3.53 and 2 at 3.59 Å)"}, "lowest_mixture_of_other_formulas": [{"formula": "Ba7Al4Sb9", "space_group": "Pmmn", "share_of_atoms": 0.476, "formation_energy_eV_per_atom": -0.989, "structure_is_from": "the Materials Project"}, {"formula": "BaMg2Sb2", "space_group": "P-3m1", "share_of_atoms": 0.278, "formation_energy_eV_per_atom": -0.958, "structure_is_from": "the Materials Project"}, {"formula": "AlSb", "space_group": "F-43m", "share_of_atoms": 0.238, "formation_energy_eV_per_atom": -0.238, "structure_is_from": "the Materials Project"}, {"formula": "Al", "share_of_atoms": 0.008}], "energy_above_that_mixture_meV_per_atom": 61}, "structure": {"cell": {"a": 16.756, "b": 4.332, "c": 8.068, "beta": 109.15}, "sites": [["Ba", "4i", 0.1226, 0, 0.5491], ["Mg", "2a", 0, 0, 0], ["Al", "4i", 0.3309, 0, 0.0207], ["Sb", "4i", 0.2111, 0, 0.1952], ["Sb", "4i", 0.4854, 0, 0.2397]], "relaxed_in": "r²SCAN+rVV10", "before_relaxation": {"source": "a calculated one from the Alexandria database", "space_group": "C2/m", "cell": {"a": 16.833, "b": 4.509, "c": 7.944, "beta": 109.59}, "sites": [["Ba", "4i", 0.1264, 0, 0.5595], ["Mg", "2a", 0, 0, 0], ["Al", "4i", 0.3307, 0, 0.0188], ["Sb", "4i", 0.2084, 0, 0.1919], ["Sb", "4i", 0.4902, 0, 0.2426]]}}, "notes_on_the_results": {"notes": ["With a gap as narrow as this crystal's, r²SCAN+rVV10 can put the wrong valley lowest, as it does in Ge.", "No moments survive from a start with parallel spins.", "The band gap is indirect, from the zone-boundary point k = (0.5, 0.5, 0) to the zone-boundary point k = (1, 0, 0). The least direct gap lies at a point near k = (0.67, 0, −0.02). Here k is in the reciprocal axes of the conventional cell.", "In r²SCAN+rVV10, a gap as narrow as this crystal's is often half the real one, or less."], "on_the_method": {"known_error": "On compounds with a large volume per atom in our tests, it missed measured formation enthalpies by 0.06 eV per atom and volumes by 1.7% on average. Its competing phases and elements may have used any of our builds. Put on one zero, their energies agreed within 0.13 meV per atom in nine of ten, but about one magnetic run in fifty ended in another state."}}, "run_times": {"relaxation_and_ground_state": ["The learned potential PET-MAD, first guess at the structure, which DFT may not use (9 atoms): 11 s on 4 vCPUs (AMD EPYC).", "r²SCAN+rVV10 single point, 4 runs (9 atoms): from 8 s (48 k-points, light settings) to 18 s (36 k-points, spin-polarised) on 4 vCPUs (AMD EPYC), summing to 50 s.", "r²SCAN+rVV10 single point (9 atoms, 160 k-points): 7 s on 16 vCPUs (Intel Xeon).", "r²SCAN+rVV10 relaxation (9 atoms, 160 k-points, 6 steps): 13 s on 16 vCPUs (AMD EPYC).", "r²SCAN+rVV10 single point with band energies, 2 runs (9 atoms, 80 k-points): 9 s (bands at 76 k-points) and 13 s (bands at 157 k-points) on 16 vCPUs (AMD EPYC).", "r²SCAN+rVV10 single point with band energies (9 atoms, 80 k-points, bands at 11 k-points): 10 s on 4 vCPUs (AMD EPYC).", "r²SCAN+rVV10+SOC single point with band energies (9 atoms, 48 k-points, bands at 12 k-points): 12 s on 16 vCPUs (AMD EPYC).", "Together these used 19 vCPU-minutes."]}}